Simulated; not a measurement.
{"formula": "Ag2PuCl6", "space_group": "Pnnm", "property": "relaxed structure and formation energy", "method": {"name": "r²SCAN+U (U = 1 eV on Pu)", "program": "dft", "known_error": "On 18 oxides and halides of Np and Pu in our tests, each left out of the fit of its elements' energies, it missed measured formation enthalpies by 0.04 eV per atom on average, but, partly against estimated enthalpies, it put some halides 0.05 to 0.27 too low."}, "notes": ["A learned potential took the relaxation's first steps, and DFT finished it. No distortion of lower symmetry was looked for, except any that an order of spins or orbitals brings, so the crystal may be unstable against one.", "The values with spin–orbit coupling rest on a further run, with no atom moved and the spins started along c. All the others leave it out.", "The hull is built from a list of measured and predicted phases of these elements, in the same method. Most of those were relaxed by a learned potential and then loosely by DFT, which in a few left the potential's cell as it was.", "The energies of the metals with a U, and of O₂, F₂ and Cl₂, each have a shift that is fitted to measured formation enthalpies.", "The density takes Pu's mass number as 244.", "A label such as Cl1 counts that element's sites, in the structure's order.", "The formation energy is relative to fcc Ag, Pu's fitted energy and Cl₂'s fitted energy.", "The moments on plutonium are the spins alone, without the orbital moment, which opposes the spin and is usually as large or larger. The real moments on plutonium, and their order, may be quite different, or they may vanish.", "Plutonium has no stable isotope, so this crystal is radioactive.", "The formation energy isn't corrected for spin–orbit coupling.", "In our tests on NpO₂ and PuO₂, the gap in r²SCAN+U was 0.9 to 1.4 eV too narrow (against the measured gaps in McCleskey et al., J. Appl. Phys. 113, 013515, 2013).", "r²SCAN+U can choose the wrong magnetic order, or give one to a crystal that really has none."], "caution": "Some of these results are doubtful; see the notes after them.", "values": {"formation_energy_eV_per_atom": -1.419, "energy_above_hull_meV_per_atom": 4, "band_gap_eV": 0.62, "gap_is_direct": true, "least_direct_gap_eV": 0.62, "density_g_per_cm3": 4.61, "volume_Å3_per_atom": 26.92, "magnetic_order": "ferromagnetic", "kind_of_order_is_decided_in_this_method": false, "net_moment_μB_per_formula_unit": 4.0, "band_gap_with_spin_orbit_eV": 0.66, "dimensions_of_bonding": 3, "is_polar": false, "nearest_neighbours_Å": {"Pu–Cl": 2.63, "Ag–Cl": 2.7}, "neighbours": {"Ag": "6 Cl (2 at 2.70, 2 at 2.74 and 2 at 2.77 Å) [AgCl₆ octahedron, angles 83 to 94°]", "Pu": "6 Cl at 2.63 Å [PuCl₆ octahedron]", "Cl1": "1 Pu at 2.63 Å and 2 Ag at 2.77 Å", "Cl2": "1 Pu at 2.63 Å and 2 Ag at 2.70 and 2.74 Å"}, "shortest_distances_of_other_pairs_Å": {"Ag–Pu": 3.96}, "lowest_mixture_of_other_formulas": [{"formula": "Ag3Cl4", "space_group": "P-1", "share_of_atoms": 0.518, "formation_energy_eV_per_atom": -0.613, "structure_is_by_analogy": true}, {"formula": "PuCl3", "space_group": "P6_3/m", "share_of_atoms": 0.296, "formation_energy_eV_per_atom": -2.461, "structure_is_from": "the Materials Project"}, {"formula": "PuCl4", "space_group": "I4_1/a", "share_of_atoms": 0.185, "formation_energy_eV_per_atom": -2.027, "structure_is_by_analogy": true}], "energy_above_that_mixture_meV_per_atom": 4}, "structure": {"cell": {"a": 6.23, "b": 6.815, "c": 11.413}, "sites": [["Ag", "4e", 0, 0, 0.1763], ["Pu", "2c", 0, 0.5, 0], ["Cl", "4g", 0.2342, 0.1792, 0], ["Cl", "8h", 0.244, 0.6659, 0.16]], "relaxed_in": "r²SCAN+U (U = 1 eV on Pu)", "before_relaxation": {"source": "a calculated one from the Alexandria database", "space_group": "P2_1/c", "cell": {"a": 6.728, "b": 6.858, "c": 13.372, "beta": 118.02}, "sites": [["Ag", "4e", 0.4163, 0.1505, 0.8416], ["Pu", "2a", 0, 0, 0], ["Cl", "4e", 0.0349, 0.163, 0.8327], ["Cl", "4e", 0.2315, 0.701, 0.9943], ["Cl", "4e", 0.3728, 0.1793, 0.1506]]}}, "notes_on_the_results": {"notes": ["The crystal's relaxation moved far from the starting structure.", "The crystal's relaxation began in space group P2_1/c with 18 atoms in the primitive cell, and ended within 0.03 Å of the higher symmetry of space group Pnnm.", "Through its 6 Cl, Ag shares edges with 1 Ag and 2 Pu, and corners with 4 Ag (Ag–Cl–Ag 129°) and 2 Pu. Through its 6 Cl, Pu shares edges with 4 Ag, and corners with 4 Ag.", "No other structure of this formula was found to lie lower.", "The magnetic order is undecided, since the lowest states are too close to rank with confidence.", "Occupations of the f shells' natural orbitals, out of 1 for each spin, with U = 1 eV on Pu: Pu, majority 0.99 × 4, 0.24, 0.22, 0.08 and minority 0.11 × 2, 0.09, 0.03 × 3, 0.00. These 5f orbitals are found without spin–orbit coupling, which would mix them, so the real states are combinations of them.", "The electrons with a U may settle in several states, and this is the lowest that a search found in this cell.", "The band gap is direct, at a point near k = (0, 0.33, 0). Both edges of the gap belong to the majority spin. Here k is in the reciprocal axes of the conventional cell.", "Spin–orbit coupling changes the gap by at most a third, and on average narrows the direct gaps by under a third of the least one, so the bands are taken not to be inverted by it."]}, "run_times": {"relaxation_and_ground_state": ["The learned potential PET-OMat, first guess at the structure, which DFT may not use (18 atoms): 9 s on 4 vCPUs (AMD EPYC).", "r²SCAN+U single point, 4 runs (18 atoms, spin-polarised): from 25 s to 5.4 min (both of those: 12 k-points, light settings) on 4 vCPUs, summing to 9.7 min.", "r²SCAN+U single point, 15 runs (spin-polarised): from 33 s (18 atoms, 60 k-points, light settings) to 12 min (18 atoms, 96 k-points) on 16 vCPUs, summing to 66 min.", "r²SCAN+U search for the lowest filling of the orbitals, 2 runs (18 atoms, 8 k-points, spin-polarised, light settings): 43 s to 3.3 min each on 4 vCPUs (AMD EPYC).", "r²SCAN+U relaxation, with its SCF unconverged, 10 runs (spin-polarised): from 1.9 min (18 atoms, 90 k-points) to 13 min (36 atoms, 40 k-points) on 16 vCPUs, summing to 61 min.", "r²SCAN+U relaxation, 2 runs (18 atoms, spin-polarised): 24 min (48 k-points, 6 steps) and 25 min (18 k-points, 20 steps) on 16 vCPUs (Intel Xeon).", "r²SCAN+U relaxation, 8 runs (spin-polarised): from 5.6 min (18 atoms, 80 k-points, 2 steps) to 27 min (36 atoms, 24 k-points, 7 steps) on 32 vCPUs (Intel Xeon), summing to 2.6 h.", "r²SCAN+U single point with band energies, 3 runs (18 atoms, spin-polarised): from 58 s (36 k-points, bands at 18 k-points) to 2.9 min (80 k-points, bands at 114 k-points) on 16 vCPUs (Intel Xeon), summing to 5.5 min.", "r²SCAN+U+SOC single point with band energies, 2 runs (18 atoms, 36 k-points): 7.5 min (bands at 18 k-points) and 47 min (with a search for the band edges over many further k-points) on 16 vCPUs (Intel Xeon).", "Together these used 147 vCPU-hours."]}}